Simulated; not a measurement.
{"material": "amorphous SiO₂/largely crystalline HfO₂ with an oxide layer of Ho, at 10.9×10¹⁴ cations/cm²", "family": "thinner and thicker dipole layers between amorphous silica and largely crystalline hafnia", "design": {"dopant": "Ho", "codopant": null, "share": 50, "cations": 12}, "added_cations_1e14_per_cm2": {"Ho": 10.88}, "method": "Learned potentials made this structure. NEP89 quenched the two films, and PET-MAD relaxed them, and then, with every mass set to 25 u, melted the middle of the stack at 5000 K, held it at 3200 K for 4.5 ps, cooled it to 1400 K in 9 ps and then to 100 K, and relaxed it. r²SCAN in our DFT code at 500 eV (PAW, Γ point, dipole correction) then relaxed it for up to 12 steps, towards 0.12 eV/Å. Atoms tagged 0 stayed where the potentials put them, and those tagged 2 moved as one body. The undoped stacks' and crystalline oxides' values were calculated beforehand in our DFT code, with the same PAW files. A threshold shift is the vacuum step of a blank, which is the same stack with a layer of HfO₂, less this stack's. The learned potential is poor for open 4f shells, so it melted Y in place of Ho, and only the DFT relaxation tells the two apart. There Ho is trivalent, with its 4f electrons held in the core, so their levels are left out of the gap. The blank's layer has as many cations as this one. What HSE06 adds to the blank is taken from a blank with eight. No cell was tested for whether bonds still join the silica to the hafnia.", "check_against_measurements": "At this dose the method failed its check. With La, Al and Y, mean shifts from the blank were 0.37 V off, where predicting no shift gives 0.29, though the three came out in the measured order. From the stack with no layer, which wasn't the check's zero, they were 0.20 V off. The measured values were interpolated or scaled from other doses, and the other elements and quantities are unchecked at this one. No measured shift was compared for Ho.", "limits": "There is no silicon channel, gate metal or fixed charge, and the layer was put at the interface by hand. The potentials have no explicit long-range electrostatics. PET-MAD's energies favour large dipoles more than r²SCAN's do, so it probably exaggerates differences between layers. The slab's free faces can set its gap. The melt's height is fixed by an assumed volume for each oxide, which the added thickness mostly repeats.", "note": "This is one small glass. Its step scatters from glass to glass by 0.6 to 1.2 V, depending on the layer, so only the mean of many is a prediction. A state's shares are as our DFT code divides it among the atoms, and another division would give other shares.", "caution": "Some of these results are doubtful; see the notes after them.", "zero_of_the_shifts": "The blank only adds HfO₂ to HfO₂, which should shift nothing, yet its vacuum step lies 0.41 ± 0.05 V from that of the stack with no layer, for an unknown cause. So the zero of these shifts is unsure by about that much, and those from the blank were mostly more negative than the measured ones.", "threshold_shift_of_all_cells_V": {"mean": -0.715, "standard_error": 0.075, "cells": 128, "mean_from_the_stack_with_no_layer": -0.305}, "r2SCAN": {"vacuum_step_hafnia_less_silica_eV": -1.055, "slab_gap_eV": 4.4, "highest_filled_state_shares": {"Si": 0.0, "O": 0.95, "Hf": 0.04, "Ho": 0.0}, "lowest_empty_state_shares": {"Si": 0.0, "O": 0.43, "Hf": 0.55, "Ho": 0.02}, "threshold_shift_V": -0.208, "largest_force_left_eV_per_angstrom": 0.076, "dopants": {"Ho": {"effective_coordination_number": 5.54, "oxygen_bond_angstrom": 2.255, "share_of_its_oxygens_on_Si": 0.44, "share_of_its_oxygens_on_Hf": 0.62}}, "Si_O_Si_bridges": 38, "oxygens_on_one_Si": 20, "O_O_bonds": 0}, "structure_from_the_learned_potentials": {"cell_angstrom": [10.5, 10.5, 31.0], "elements": "Si Si O O Si O Si O Si Si O O O O O O Si O O Si O O Si O O O O O Si O O O O Si O O Si Si O O Si O Si Si O O Si Si O O O O O O Si O O O O O O O Si O O Si O Si Si O O Si O O O Hf Hf O Hf Hf O Hf Hf O O O O O O Hf O O O O O O O O O Hf Hf O O O Hf Hf O O O Hf O O O O Hf O Hf O O Hf Hf O Hf Hf Hf Hf O O O O O Hf O Hf O O O O O Hf O O O Hf O O Ho Ho O Ho Ho O O Ho Ho O O O O Ho O O O Ho O O Ho Ho O O Ho Ho O O", "tags": "101011110001111000100001101100000001100111100011101010011100011000010001112212221112122122111221222121121112122221211122121121211122221121211122111111111111111111111111111111", "positions_angstrom": [[8.4, 4.504, 13.05], [3.743, 7.962, 6.522], [10.33, 7.52, 13.371], [6.683, 7.696, 8.417], [7.751, 8.529, 15.93], [1.268, 7.808, 9.881], [4.853, 0.949, 12.809], [2.707, 5.636, 9.588], [7.82, 4.75, 7.575], [2.595, 2.684, 7.851], [5.491, 1.182, 6.688], [9.715, 0.466, 13.131], [8.912, 5.477, 17.698], [1.991, 2.203, 16.228], [6.676, 9.864, 10.41], [7.615, 5.301, 9.093], [2.109, 6.927, 8.831], [10.08, 1.79, 8.687], [6.101, 6.723, 10.879], [6.416, 6.373, 9.301], [4.412, 10.348, 8.65], [3.906, 3.559, 8.17], [4.159, 0.345, 7.114], [4.28, 2.401, 13.281], [4.026, 0.088, 13.928], [9.396, 4.462, 7.411], [10.108, 3.561, 16.109], [4.618, 0.722, 11.211], [6.806, 7.455, 6.805], [1.114, 6.364, 7.699], [6.284, 1.548, 9.184], [2.072, 2.208, 9.287], [2.573, 7.153, 5.67], [4.028, 4.717, 9.291], [5.128, 5.672, 8.638], [9.038, 3.021, 12.863], [10.424, 8.699, 9.758], [6.64, 1.864, 7.619], [7.368, 5.939, 6.549], [8.613, 5.157, 14.539], [9.269, 7.137, 12.26], [5.225, 6.474, 13.436], [10.262, 1.95, 12.76], [9.496, 8.738, 6.877], [3.752, 9.564, 6.222], [1.523, 3.654, 7.178], [0.989, 3.122, 15.38], [0.702, 1.399, 9.786], [4.458, 4.102, 10.679], [0.493, 5.216, 5.482], [9.026, 7.545, 15.844], [6.892, 3.44, 7.342], [1.629, 4.672, 15.226], [9.544, 8.254, 8.438], [1.056, 6.641, 6.107], [9.457, 8.253, 11.028], [0.472, 10.246, 9.881], [0.412, 1.966, 11.279], [3.296, 7.754, 8.086], [2.926, 1.389, 6.96], [8.011, 1.134, 7.222], [8.152, 9.672, 14.815], [3.07, 5.08, 15.999], [10.473, 7.84, 5.924], [5.292, 7.533, 6.189], [9.605, 1.288, 7.193], [10.063, 10.273, 6.812], [5.485, 0.295, 9.864], [0.107, 3.94, 6.474], [7.954, 8.522, 6.335], [10.096, 2.412, 6.085], [6.108, 7.358, 12.38], [9.332, 0.339, 20.398], [5.818, 2.138, 21.872], [1.943, 4.03, 23.701], [8.663, 0.529, 25.083], [5.613, 3.546, 18.043], [4.662, 7.535, 23.508], [3.416, 0.531, 25.093], [6.077, 2.281, 23.982], [8.993, 4.552, 20.421], [2.092, 7.646, 20.93], [9.97, 5.757, 16.041], [9.914, 4.033, 23.497], [5.042, 4.214, 19.93], [9.913, 0.532, 23.501], [4.712, 2.284, 25.459], [0.338, 6.397, 20.32], [4.662, 0.535, 23.505], [0.83, 5.781, 23.983], [0.522, 3.566, 19.048], [2.862, 1.033, 20.694], [4.3, 2.111, 17.683], [9.911, 7.532, 23.498], [1.942, 7.533, 23.703], [0.276, 9.534, 16.854], [9.96, 2.284, 25.457], [7.52, 9.282, 25.507], [7.52, 5.777, 25.512], [4.652, 0.386, 21.284], [6.077, 9.281, 23.985], [0.565, 2.42, 21.831], [6.355, 7.757, 15.657], [2.27, 2.281, 25.518], [5.658, 9.703, 17.926], [9.619, 10.254, 18.366], [1.914, 5.728, 21.968], [2.271, 9.282, 25.517], [6.363, 9.374, 21.858], [3.415, 7.531, 25.095], [7.192, 0.531, 23.691], [4.662, 4.039, 23.507], [1.942, 0.531, 23.705], [0.813, 9.21, 21.732], [0.829, 2.281, 23.986], [2.271, 7.933, 18.989], [1.914, 8.382, 16.988], [0.882, 0.706, 18.953], [9.961, 9.277, 25.457], [8.666, 7.528, 25.084], [0.584, 4.311, 20.887], [7.519, 2.279, 25.506], [0.845, 0.648, 20.976], [5.571, 7.631, 21.136], [0.828, 9.28, 23.986], [9.053, 6.497, 19.508], [7.192, 4.031, 23.692], [0.923, 6.701, 16.874], [7.182, 2.968, 19.054], [3.982, 8.909, 17.118], [7.189, 7.529, 23.699], [3.415, 4.031, 25.094], [9.961, 5.778, 25.454], [8.665, 4.028, 25.082], [7.694, 7.184, 20.812], [9.439, 8.472, 19.367], [4.712, 5.782, 25.469], [3.801, 8.938, 21.307], [2.269, 5.782, 25.514], [3.833, 4.728, 21.532], [4.219, 4.327, 15.096], [5.829, 5.668, 21.919], [4.714, 9.284, 25.463], [6.075, 5.779, 23.99], [3.83, 6.505, 20.551], [5.496, 0.294, 19.499], [9.117, 3.244, 18.17], [6.974, 3.816, 21.073], [6.545, 3.165, 16.139], [4.687, 4.377, 12.676], [2.394, 2.448, 18.653], [0.82, 2.44, 13.909], [5.832, 5.453, 17.423], [4.347, 8.569, 14.738], [8.723, 9.041, 21.48], [5.725, 0.318, 16.166], [5.608, 8.838, 12.727], [6.802, 4.366, 13.036], [2.096, 8.842, 15.015], [0.001, 9.282, 14.59], [5.66, 7.985, 19.156], [7.659, 9.269, 17.405], [3.439, 6.667, 16.02], [7.491, 1.289, 15.456], [9.128, 5.538, 11.981], [6.458, 0.991, 13.238], [6.376, 5.372, 15.339], [4.181, 6.618, 18.288], [2.54, 3.712, 20.503], [3.146, 4.598, 17.553], [4.112, 1.836, 15.504], [7.615, 9.925, 12.303], [7.732, 7.568, 12.735], [8.827, 1.239, 17.261]]}, "structure_after_r2SCAN": {"cell_angstrom": [10.5, 10.5, 31.0], "elements": "Si Si O O Si O Si O Si Si O O O O O O Si O O Si O O Si O O O O O Si O O O O Si O O Si Si O O Si O Si Si O O Si Si O O O O O O Si O O O O O O O Si O O Si O Si Si O O Si O O O Hf Hf O Hf Hf O Hf Hf O O O O O O Hf O O O O O O O O O Hf Hf O O O Hf Hf O O O Hf O O O O Hf O Hf O O Hf Hf O Hf Hf Hf Hf O O O O O Hf O Hf O O O O O Hf O O O Hf O O Ho Ho O Ho Ho O O Ho Ho O O O O Ho O O O Ho O O Ho Ho O O Ho Ho O O", "tags": "101011110001111000100001101100000001100111100011101010011100011000010001112212221112122122111221222121121112122221211122121121211122221121211122111111111111111111111111111111", "positions_angstrom": [[8.465, 4.473, 12.932], [3.743, 7.962, 6.522], [10.468, 7.305, 13.32], [6.683, 7.696, 8.417], [7.915, 8.601, 15.724], [1.29, 7.829, 9.871], [5.011, 0.962, 12.709], [2.708, 5.639, 9.587], [7.82, 4.75, 7.575], [2.595, 2.684, 7.851], [5.491, 1.182, 6.688], [9.891, 0.467, 13.069], [9.125, 5.544, 17.378], [2.234, 2.324, 16.026], [6.754, 9.84, 10.324], [7.615, 5.301, 9.093], [2.109, 6.927, 8.831], [10.08, 1.79, 8.687], [6.119, 6.705, 10.866], [6.416, 6.373, 9.301], [4.412, 10.348, 8.65], [3.906, 3.559, 8.17], [4.159, 0.345, 7.114], [4.503, 2.438, 13.161], [4.214, 0.139, 13.869], [9.396, 4.462, 7.411], [10.312, 3.658, 15.838], [4.657, 0.656, 11.158], [6.806, 7.455, 6.805], [1.114, 6.364, 7.699], [6.284, 1.548, 9.184], [2.072, 2.208, 9.287], [2.573, 7.153, 5.67], [4.028, 4.717, 9.291], [5.128, 5.672, 8.638], [9.084, 2.962, 12.931], [10.444, 8.708, 9.747], [6.64, 1.864, 7.619], [7.368, 5.939, 6.549], [8.669, 5.205, 14.376], [9.37, 7.036, 12.204], [5.323, 6.508, 13.406], [10.37, 1.967, 12.713], [9.496, 8.738, 6.877], [3.752, 9.564, 6.222], [1.523, 3.654, 7.178], [1.215, 3.213, 15.174], [0.711, 1.405, 9.762], [4.448, 4.068, 10.654], [0.493, 5.216, 5.482], [9.204, 7.64, 15.612], [6.892, 3.44, 7.342], [1.835, 4.773, 15.0], [9.544, 8.254, 8.438], [1.056, 6.641, 6.107], [9.53, 8.249, 11.047], [0.472, 10.256, 9.878], [0.394, 2.045, 11.2], [3.296, 7.754, 8.086], [2.926, 1.389, 6.96], [8.011, 1.134, 7.222], [8.272, 9.707, 14.569], [3.253, 5.143, 15.827], [10.473, 7.84, 5.924], [5.292, 7.533, 6.189], [9.605, 1.288, 7.193], [10.063, 10.273, 6.812], [5.531, 0.256, 9.829], [0.107, 3.94, 6.474], [7.954, 8.522, 6.335], [10.096, 2.412, 6.085], [6.22, 7.351, 12.346], [9.594, 0.416, 20.102], [6.154, 2.204, 21.542], [2.275, 4.114, 23.349], [8.994, 0.613, 24.731], [5.864, 3.571, 17.817], [4.993, 7.619, 23.156], [3.748, 0.616, 24.741], [6.409, 2.365, 23.63], [9.253, 4.661, 20.104], [2.368, 7.718, 20.641], [10.184, 5.858, 15.717], [10.245, 4.118, 23.145], [5.296, 4.224, 19.689], [10.244, 0.616, 23.149], [5.044, 2.369, 25.107], [0.621, 6.479, 19.976], [4.994, 0.619, 23.153], [1.161, 5.866, 23.631], [0.749, 3.626, 18.76], [3.146, 1.124, 20.359], [4.53, 2.154, 17.498], [10.243, 7.617, 23.146], [2.274, 7.617, 23.351], [0.469, 9.634, 16.548], [10.292, 2.368, 25.105], [7.852, 9.366, 25.155], [7.851, 5.861, 25.16], [4.94, 0.472, 20.954], [6.409, 9.366, 23.633], [0.862, 2.488, 21.49], [6.502, 7.834, 15.547], [2.601, 2.366, 25.166], [5.88, 9.789, 17.63], [9.835, 10.371, 18.076], [2.163, 5.818, 21.656], [2.602, 9.366, 25.165], [6.678, 9.45, 21.516], [3.746, 7.616, 24.742], [7.523, 0.615, 23.339], [4.994, 4.123, 23.155], [2.274, 0.616, 23.352], [1.105, 9.284, 21.397], [1.161, 2.365, 23.634], [2.542, 8.009, 18.711], [2.096, 8.477, 16.751], [1.139, 0.775, 18.636], [10.293, 9.362, 25.105], [8.998, 7.612, 24.732], [0.822, 4.398, 20.583], [7.85, 2.363, 25.154], [1.122, 0.716, 20.65], [5.861, 7.713, 20.805], [1.16, 9.365, 23.634], [9.345, 6.586, 19.159], [7.524, 4.116, 23.34], [1.066, 6.815, 16.653], [7.462, 3.054, 18.793], [4.153, 9.072, 16.816], [7.52, 7.613, 23.347], [3.746, 4.115, 24.742], [10.292, 5.863, 25.102], [8.997, 4.113, 24.73], [7.971, 7.286, 20.438], [9.739, 8.567, 19.058], [5.043, 5.866, 25.117], [4.096, 9.027, 20.986], [2.6, 5.866, 25.162], [4.095, 4.798, 21.226], [4.4, 4.374, 14.95], [6.144, 5.758, 21.574], [5.045, 9.368, 25.111], [6.406, 5.863, 23.638], [4.106, 6.573, 20.254], [5.815, 0.38, 19.198], [9.363, 3.352, 17.877], [7.245, 3.918, 20.774], [6.709, 3.221, 15.878], [4.772, 4.428, 12.616], [2.625, 2.53, 18.41], [1.023, 2.518, 13.716], [6.031, 5.492, 17.239], [4.47, 8.583, 14.573], [9.022, 9.093, 21.144], [6.021, 0.462, 15.952], [5.781, 8.853, 12.654], [6.876, 4.38, 12.855], [2.239, 8.8, 14.745], [0.142, 9.217, 14.387], [5.871, 8.065, 18.832], [7.899, 9.368, 17.183], [3.623, 6.73, 15.854], [7.742, 1.396, 15.169], [9.218, 5.453, 11.826], [6.635, 0.993, 13.029], [6.526, 5.434, 15.183], [4.397, 6.7, 18.026], [2.781, 3.817, 20.206], [3.316, 4.677, 17.376], [4.367, 1.903, 15.35], [7.747, 9.876, 12.201], [7.844, 7.484, 12.681], [9.054, 1.356, 16.96]]}, "notes_on_the_results": {"known_limit": "Where our DFT code holds a lanthanide's 4f shell in the core, it uses pslibrary's PAW files with an added f projector. That projector was set by agreement with VASP, so a repeat in VASP isn't wholly independent. "}, "run_times": ["melt and quench of 2 cells with the learned potential PET-MAD, 64 runs (174 atoms): 2,765 to 5,926 s each on 4 vCPUs (AMD EPYC, Intel Xeon).", "r²SCAN relaxation in our DFT code, 128 runs (174 atoms): 174 to 1,104 s each on 16 vCPUs (AMD EPYC, Intel Xeon).", "HSE06 single point in our DFT code, 4 runs (174 atoms): 585 to 1,023 s each on 16 vCPUs (AMD EPYC, Intel Xeon)."]}